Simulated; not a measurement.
{"formula": "Tl2MnF5·H2O", "space_group": "Cmcm", "property": "magnetocrystalline anisotropy and orbital moments", "method": {"name": "r²SCAN with spin–orbit coupling, in the projected form, by second variation, without the spins' canting", "program": "dft", "known_error": "Our tests hardly cover such a crystal, and so don't give its error. r²SCAN has no unique form for spins that can tilt. On 60 random magnets with small cells, in the DFT code but with older PAW data and coarser k-meshes, the spin–orbit part in its multicollinear form, which we trust less, differed from the projected form's by a median of 21%, and had the other sign for 6."}, "notes": ["These values belong to the calculated collinear order, which may well not be the real one, and another order would have others.", "In the calculated order, spins are opposed in all of the Mn–Mn pairs at 4.20 Å and in none at 6.06 Å. The real crystal's pattern can be another.", "Spin–orbit coupling is added to the collinear state by second variation. In r²SCAN the spin moments within atomic spheres are Mn ±3.24 μB. This calculation leaves out the U, so its moments and gap differ from the ground state's. Without spin–orbit coupling, and on a rough k-mesh, the gap is about 1.5 eV.", "With so heavy an element, second variation can be a third off a self-consistent result.", "None of the insulators with first-row d³ or high-spin d⁵ ions that we set against measurement had a measured anisotropy over 0.3 meV per magnetic atom. Where the calculated one was larger, PBE and r²SCAN have differed by as much as a factor of two or three.", "The anisotropy is for 0 K, and includes the dipolar energy. We haven't tested the orbital moments against measurements.", "The remaining notes are on the crystal's structure and ground state.", "In our tests on five chlorides and bromides, the gap in r²SCAN with a U was up to 1.5 eV too narrow. We have tested no fluoride, whose gap may be several eV too narrow.", "r²SCAN+U+rVV10 can choose the wrong magnetic order, or give one to a crystal that really has none."], "caution": "Some of these results are doubtful; see the notes after them.", "values": {"anisotropy_constant_MJ_per_m3": 0.65, "anisotropy_energy_meV_per_magnetic_atom": 0.62, "easy_axis": "c", "hard_axis": "a", "direction_is_clear_of_the_known_error": null, "orbital_moments_μB": {"spins along c": {"Mn": -0.025}, "spins along b": {"Mn": -0.005}}}, "structure": {"cell": {"a": 9.336, "b": 7.719, "c": 8.394}, "sites": [["Tl", "8g", 0.2112, 0.293, 0.25], ["Mn", "4a", 0, 0, 0], ["O", "4c", 0, 0.5426, 0.25], ["H", "8f", 0, 0.3816, 0.6565], ["F", "4c", 0, -0.0048, 0.25], ["F", "8e", 0.1988, 0, 0], ["F", "8f", 0, 0.243, 0.005]], "relaxed_in": "r²SCAN+U+rVV10 (U = 1.7 eV on Mn)", "starting_structure": "a calculated one from the Materials Project"}, "ground_state": {"method": "r²SCAN+U+rVV10", "program": "dft", "energy_above_hull_meV_per_atom": 0, "magnetic_order": "antiferromagnetic"}, "notes_on_the_results": {"notes": ["These values may be far off, even in sign, since it is an insulator whose Mn has 4 of one spin's d orbitals, and none of the other's, over 80% full.", "The easiest direction comes out as c. Spins along b cost 0.62 meV per magnetic atom more, and along a, the hardest, 0.67. The barrier between the first two is K = 0.65 MJ/m³.", "In meV per magnetic atom, the energy along b less that along c is made of +0.66 from spin–orbit coupling in second variation and −0.04 from the dipolar fields between the atoms (without a sample's shape). Half the change in each element's spin–orbit energy is Tl +0.01, Mn +0.71, O +0.00, H +0.00, F −0.05. That splits what two elements cause together equally between them, and would add up to the first part if second order were exact.", "Orbital moments are means over a site's atoms, projected on orthogonalised (Löwdin) atomic orbitals, in second variation, and positive where parallel to the atom's spin.", "The dipolar part is summed over the spin density of the run without spin–orbit coupling. It leaves out each atom's field on itself, taking an atom to be all the points that lie nearest to it. With touching spheres as the atoms, it would be −0.03 meV per magnetic atom, in place of −0.04.", "In its projected form, r²SCAN sees the spin density only along the direction that is being tested, so a tilt of the spins away from that direction has no exchange field. Symmetry lets the spins cant when they lie along some of these directions. The projected form leaves out the energy of that canting, which can exceed the whole anisotropy, and reverse its sign. Second variation in the multicollinear form, which includes canting but can also give an ion a false anisotropy, above all one of spin ½, would make the whole energy along b less that along c +0.66 meV per magnetic atom, in place of +0.62.", "The finest k-mesh has 256 points, with a smearing of 0.05 eV. The directions are compared by their free energies at that smearing. The PAW data and the cutoff, of 627 eV, are the defaults of the DFT code."]}, "run_times": {"this_property": ["r²SCAN single point (22 atoms, 32 k-points, spin-polarised): 22 s on 4 vCPUs (Intel Xeon).", "NumPy and SciPy, dipolar sum over the spin density: 18 s on 4 vCPUs (Intel Xeon).", "r²SCAN single point with force-theorem magnetic anisotropy, continued from the converged state, 3 runs (22 atoms, 32 k-points, spin-polarised): from 71 s to 3.8 min (256-point k-mesh for the non-self-consistent bands) on 4 vCPUs (Intel Xeon), summing to 7.7 min.", "Together these used 34 vCPU-minutes."]}}